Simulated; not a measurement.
{"formula": "LaB6", "space_group": "Pm-3m", "property": "relaxed structure and ground state", "method": {"name": "RPBE", "program": "dft", "in_general": "The crystal is relaxed with density functional theory in a plane-wave PAW code, using RPBE, a GGA functional, with spin. DFT starts from a learned potential's guess (PET-MAD or PET-OMat) where that lies near the starting structure, and from the starting structure too where the guess goes far. A few collinear magnetic orders are tried wherever a moment survives, and the relaxation keeps the starting symmetry unless such an order lowers it. All this is at 0 K, for perfectly ordered crystals, without zero-point energy, spin–orbit coupling, a Hubbard U or long-range dispersion forces."}, "values": {"volume_Å3_per_atom": 10.44, "density_g_per_cm3": 4.63, "formation_energy_eV_per_atom": -0.553, "band_gap_eV": 0.0, "magnetic_order": "none"}, "structure": {"cell": {"a": 4.181}, "sites": [["La", "1a", 0, 0, 0], ["B", "6f", 0.1998, 0.5, 0.5]], "relaxed_in": "RPBE", "starting_structure": "a measured one from the Crystallography Open Database", "before_relaxation": {"space_group": "Pm-3m", "cell": {"a": 4.157}, "sites": [["La", "1a", 0, 0, 0], ["B", "6f", 0.1985, 0.5, 0.5]]}}, "measured": ["Measured at an unlisted temperature: a = 4.157 Å (source paper unknown; COD 2104747). The relaxed volume is 1.7% larger. In the measured cell, the relaxed fractional coordinates put every atom within 0.01 Å of its measured place."], "notes_on_the_results": {"notes": ["Relaxed LaB₆: space group Pm-3m, 7 atoms in the primitive cell, 10.44 Å³ per atom, 4.63 g/cm³", "Neighbours: La has 24 B at 3.07 Å. B has 5 B (1 at 1.67 and 4 at 1.78 Å) and 4 La at 3.07 Å.", "Formation energy: −0.553 eV per atom, from double hcp La (space group P6_3/mmc) and α-rhombohedral B (space group R-3m).", "Magnetism: no moments survive from a start with parallel spins.", "Band gap (RPBE): none, so it is a metal. The density of states at the Fermi level, averaged over about 0.1 eV, is 0.12 per eV per atom."]}, "run_times": {"this_calculation": ["RPBE single point, 4 runs (7 atoms): from 1 s (500 k-points, light settings) to 2 s (500 k-points, spin-polarised, light settings) on 4 vCPUs (AMD EPYC), summing to 7 s.", "RPBE relaxation (7 atoms, 500 k-points, 6 steps): 6 s on 4 vCPUs (AMD EPYC).", "RPBE single point with band energies (7 atoms, 686 k-points, bands at 118 k-points): 2 s on 4 vCPUs (AMD EPYC).", "Together these used 60 vCPU-seconds."]}}